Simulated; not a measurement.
{"formula": "K3NbO(HF2)F5", "space_group": "C2/c", "property": "phonon spectrum", "method": {"name": "harmonic phonons by finite displacements in r²SCAN", "program": "Our DFT code for the forces and phonopy 4.13 for the interpolation, with our own scripts for the force constants and sums", "known_error": "In our tests of r²SCAN, 11 of 136 crystals with a measured structure had an imaginary mode, and in 7 crystals whose lowest mode was at 20i to 73i cm⁻¹, VASP's lay within 9 cm⁻¹ of it."}, "notes": ["The force constants are from frozen waves at 6 distinct wavevectors, on a superlattice that is at least 13 Å across.", "The LO–TO splitting is from Born charges and ε∞ found by perturbation theory in our DFT code with r²SCAN.", "The optical frequencies at Γ are without the shift of the longitudinal modes.", "The zone's boundary is listed only where a wave doubles the cell.", "The dispersion's lines are in the reciprocal axes of the conventional cell, and run from Γ up to the wave that doubles the primitive cell. A point with * is interpolated, which is least sure for the lowest branches, and can make a real mode imaginary. At ζ = 0 the longitudinal modes have their shift for that direction.", "A negative frequency is an imaginary one.", "Wavevectors q are in the reciprocal axes of the conventional cell. After ≡ comes the shortest equivalent one.", "The remaining notes are on the crystal's structure and ground state.", "In a wide-gap oxide of Ti, V, Nb, Ta, Mo or W, the gap in r²SCAN is typically 0 to 15% below the measured edge of absorption, by our tests."], "caution": "Some of these results are doubtful; see the notes after them.", "structure": {"cell": {"a": 8.86, "b": 13.758, "c": 6.832, "beta": 92.94}, "sites": [["K", "4e", 0, 0.1459, 0.25], ["K", "8f", 0.2224, 0.3965, 0.2183], ["Nb", "4e", 0, 0.6707, 0.25], ["O", "4e", 0, 0.5438, 0.25], ["H", "4a", 0, 0, 0], ["F", "4e", 0, 0.822, 0.25], ["F", "8f", 0.0341, 0.3128, 0.4691], ["F", "8f", 0.1267, 0.0111, 0.4994], ["F", "8f", 0.2166, 0.3114, 0.8133]], "relaxed_in": "r²SCAN", "starting_structure": "a calculated one from the Materials Project"}, "values": {"has_imaginary_modes": true, "most_imaginary_frequency_cm-1": -47, "most_imaginary_at": "q = (1/2, 1/2, 0)", "highest_frequency_cm-1": 1710, "optical_frequencies_at_gamma_cm-1": [-46, -35, 48, 56, 65, 67, 69, 70, 75, 77, 85, 90, 90, 90, 100, 102, 102, 106, 109, 109, 112, 122, 123, 126, 132, 134, 137, 142, 142, 144, 149, 156, 167, 174, 176, 179, 179, 197, 200, 202, 204, 218, 219, 231, 245, 252, 253, 253, 268, 275, 281, 282, 295, 301, 303, 419, 421, 490, 507, 507, 512, 526, 552, 576, 586, 658, 661, 907, 918, 1147, 1178, 1362, 1369, 1420, 1563], "highest_longitudinal_frequency_at_gamma_cm-1": 1710, "frequencies_at_zone_boundary_cm-1": {"q = (1/2, 1/2, 0)": [-47, -29, 34, 41, 47, 51, 59, 67, 67, 70, 72, 79, 79, 85, 87, 89, 89, 97, 99, 103, 106, 110, 117, 117, 123, 129, 131, 132, 134, 139, 142, 142, 149, 150, 152, 169, 173, 173, 176, 188, 199, 199, 202, 207, 217, 219, 239, 240, 251, 252, 263, 270, 276, 280, 283, 296, 300, 306, 421, 427, 495, 495, 510, 510, 558, 561, 585, 589, 658, 661, 918, 919, 1147, 1179, 1363, 1369, 1422, 1655], "q = (1, 0, 0) ≡ (0, 1, 0)": [-46, -29, 48, 52, 52, 56, 60, 60, 63, 69, 71, 73, 76, 77, 84, 87, 92, 92, 97, 101, 104, 105, 113, 120, 122, 130, 131, 134, 136, 137, 146, 146, 149, 159, 160, 166, 168, 173, 181, 186, 194, 202, 202, 204, 217, 232, 239, 244, 244, 253, 254, 274, 275, 282, 287, 296, 297, 298, 416, 447, 490, 507, 509, 511, 527, 551, 586, 589, 658, 662, 925, 930, 1147, 1181, 1362, 1369, 1425, 1574], "q = (1/2, 1/2, 1/2)": [38, 43, 48, 55, 55, 57, 59, 63, 66, 70, 72, 76, 78, 83, 86, 90, 93, 94, 97, 102, 104, 107, 116, 120, 125, 125, 128, 135, 136, 139, 144, 149, 153, 155, 156, 159, 168, 170, 175, 178, 196, 196, 208, 209, 209, 212, 237, 246, 249, 254, 263, 267, 274, 279, 291, 292, 302, 303, 419, 421, 480, 487, 527, 528, 566, 574, 583, 588, 659, 659, 914, 915, 1165, 1165, 1373, 1374, 1497, 1502], "q = (1, 0, 1/2) ≡ (0, 1, 1/2)": [39, 39, 52, 52, 53, 53, 62, 62, 66, 66, 76, 76, 77, 77, 81, 81, 92, 92, 102, 102, 106, 106, 119, 119, 123, 123, 132, 132, 143, 143, 148, 148, 153, 153, 159, 159, 169, 169, 176, 176, 199, 199, 206, 206, 211, 211, 244, 244, 252, 252, 267, 267, 275, 275, 295, 295, 297, 297, 424, 424, 485, 485, 537, 537, 549, 549, 588, 588, 659, 659, 920, 920, 1165, 1165, 1373, 1373, 1486, 1486], "q = (0, 0, 1/2)": [41, 41, 51, 51, 57, 57, 61, 61, 63, 63, 67, 67, 79, 79, 83, 83, 90, 90, 96, 96, 100, 100, 109, 109, 121, 121, 132, 132, 134, 134, 147, 147, 156, 156, 169, 169, 171, 171, 181, 181, 198, 198, 209, 209, 212, 212, 245, 245, 256, 256, 263, 263, 276, 276, 292, 292, 302, 302, 418, 418, 484, 484, 537, 537, 570, 570, 579, 579, 659, 659, 911, 911, 1166, 1166, 1373, 1373, 1481, 1481]}, "dispersion_cm-1": {"(ζ, 0, 0)": {"ζ = 0": [-46, -35, 0, 0, 0, 48, 56, 65, 67, 69, 72, 75, 77, 85, 90, 90, 92, 100, 102, 102, 106, 109, 111, 112, 122, 123, 126, 132, 134, 137, 142, 143, 144, 151, 156, 167, 176, 179, 179, 189, 197, 201, 204, 207, 218, 219, 233, 245, 253, 253, 268, 275, 276, 282, 283, 295, 301, 305, 419, 421, 490, 507, 508, 512, 552, 576, 586, 588, 658, 661, 907, 918, 1147, 1178, 1363, 1369, 1420, 1710], "ζ = 1/2*": [-46, -33, 36, 40, 49, 53, 59, 65, 68, 68, 71, 73, 81, 82, 85, 91, 94, 95, 97, 104, 105, 110, 118, 122, 125, 128, 129, 134, 135, 137, 140, 141, 146, 150, 152, 169, 173, 174, 181, 186, 198, 199, 202, 206, 216, 219, 236, 242, 251, 253, 262, 271, 278, 280, 284, 296, 299, 305, 417, 431, 495, 495, 510, 510, 551, 576, 582, 586, 658, 661, 915, 919, 1147, 1180, 1363, 1369, 1422, 1666], "ζ = 1": [-46, -29, 48, 52, 52, 56, 60, 60, 63, 69, 71, 73, 76, 77, 84, 87, 92, 92, 97, 101, 104, 105, 113, 120, 122, 130, 131, 134, 136, 137, 146, 146, 149, 159, 160, 166, 168, 173, 181, 186, 194, 202, 202, 204, 217, 232, 239, 244, 244, 253, 254, 274, 275, 282, 287, 296, 297, 298, 416, 447, 490, 507, 509, 511, 527, 551, 586, 589, 658, 662, 925, 930, 1147, 1181, 1362, 1369, 1425, 1574]}, "(0, ζ, 0)": {"ζ = 0": [-46, -35, 0, 0, 0, 48, 56, 65, 67, 69, 70, 75, 77, 85, 90, 90, 90, 100, 102, 103, 106, 109, 109, 122, 122, 123, 126, 132, 136, 137, 142, 144, 149, 153, 156, 167, 174, 179, 179, 188, 200, 200, 201, 204, 218, 230, 231, 245, 252, 253, 253, 268, 275, 281, 289, 295, 301, 303, 421, 446, 490, 507, 508, 512, 526, 552, 586, 590, 658, 661, 918, 941, 1147, 1183, 1362, 1369, 1426, 1563], "ζ = 1/2*": [-47, -33, 27, 31, 42, 56, 57, 63, 65, 67, 69, 77, 77, 81, 84, 90, 91, 95, 100, 101, 107, 108, 113, 116, 122, 125, 128, 134, 134, 140, 142, 147, 148, 157, 159, 167, 170, 173, 181, 188, 197, 201, 202, 204, 217, 231, 235, 244, 248, 253, 253, 271, 275, 281, 288, 296, 299, 301, 418, 447, 490, 507, 508, 512, 527, 551, 586, 590, 658, 661, 920, 936, 1147, 1182, 1362, 1369, 1426, 1569], "ζ = 1": [-46, -29, 48, 52, 52, 56, 60, 60, 63, 69, 71, 73, 76, 77, 84, 87, 92, 92, 97, 101, 104, 105, 113, 120, 122, 130, 131, 134, 136, 137, 146, 146, 149, 159, 160, 166, 168, 173, 181, 186, 194, 202, 202, 204, 217, 232, 239, 244, 244, 253, 254, 274, 275, 282, 287, 296, 297, 298, 416, 447, 490, 507, 509, 511, 527, 551, 586, 589, 658, 662, 925, 930, 1147, 1181, 1362, 1369, 1425, 1574]}, "(0, 0, ζ)": {"ζ = 0": [-41, -35, 0, 0, 0, 48, 56, 65, 67, 69, 75, 76, 79, 85, 90, 90, 97, 102, 102, 104, 106, 109, 112, 113, 122, 123, 126, 132, 134, 137, 142, 144, 149, 149, 156, 168, 176, 179, 179, 185, 197, 201, 204, 216, 218, 219, 242, 245, 253, 253, 259, 268, 275, 282, 284, 295, 301, 303, 419, 421, 490, 507, 512, 524, 552, 576, 578, 586, 658, 661, 907, 918, 1152, 1178, 1365, 1369, 1420, 1564], "ζ = 1/4*": [-18, 2, 26, 31, 43, 54, 56, 64, 66, 68, 69, 76, 80, 80, 85, 89, 93, 96, 98, 102, 103, 105, 108, 114, 120, 122, 127, 130, 135, 140, 141, 150, 152, 155, 157, 168, 174, 174, 179, 187, 196, 199, 206, 213, 214, 217, 243, 244, 254, 255, 260, 267, 275, 279, 287, 295, 301, 302, 418, 419, 487, 489, 528, 540, 550, 577, 578, 584, 658, 660, 908, 916, 1156, 1175, 1368, 1373, 1434, 1538], "ζ = 1/2": [41, 41, 51, 51, 57, 57, 61, 61, 63, 63, 67, 67, 79, 79, 83, 83, 90, 90, 96, 96, 100, 100, 109, 109, 121, 121, 132, 132, 134, 134, 147, 147, 156, 156, 169, 169, 171, 171, 181, 181, 198, 198, 209, 209, 212, 212, 245, 245, 256, 256, 263, 263, 276, 276, 292, 292, 302, 302, 418, 418, 484, 484, 537, 537, 570, 570, 579, 579, 659, 659, 911, 911, 1166, 1166, 1373, 1373, 1481, 1481]}}, "density_of_states": {"bin_width_cm-1": 100, "percent_of_modes": [23, 29, 19, 2, 5, 8, 3, 0, 0, 3, 0, 3, 0, 3, 1, 1, 0], "percent_imaginary": 1.3}, "mean_frequency_cm-1": null, "zero_point_energy_meV_per_atom": null, "vibrational_entropy_J_per_K_mol_atoms": null, "isochoric_heat_capacity_J_per_K_mol_atoms": null}, "ground_state": {"method": "r²SCAN", "program": "our DFT code", "energy_above_hull_meV_per_atom": 16, "magnetic_order": "none"}, "notes_on_the_results": {"notes": ["There are imaginary modes at 3 of the 6 wavevectors that were calculated. The lowest calculated mode is 47i cm⁻¹ at q = (1/2, 1/2, 0). It has 59% of its kinetic energy on F and 38% on K. F moves furthest. So the crystal would distort at 0 K, unless zero-point motion prevents it. Heat can make such a structure stable, which harmonic phonons can't show.", "The sums over the modes don't count as values, since they need every mode to be real. With every imaginary mode, which is 1.3% of all, taken as a real one of the same size, the sums over the zone give a mean frequency of 322 cm⁻¹, a zero-point energy of 59.9 meV per atom, and at 298 K an entropy of 29.2 and a heat capacity of 20.1 J/(K·mol of atoms). The lowest gap in the spectrum runs from 306 to 415 cm⁻¹."]}, "run_times": {"this_property": ["Our DFT code, r²SCAN single point (26 atoms, 40 k-points): 28 s on 4 vCPUs (AMD EPYC).", "Our DFT code, r²SCAN single point, 191 runs: from 10 s (26 atoms, 40 k-points) to 43 s (52 atoms, 20 k-points) on 16 vCPUs, summing to 67 min.", "Our DFT code, r²SCAN DFPT permittivity and Born charges with their ground state (26 atoms, 24 k-points, further k-points of its own for the field's response): 15 s on 16 vCPUs (AMD EPYC).", "phonopy, phonon spectrum and thermal properties from given force constants (26 atoms): 8 s on 4 vCPUs (AMD EPYC).", "phonopy, phonon density of states from given force constants (26 atoms): 3 s on 4 vCPUs (AMD EPYC).", "phonopy, phonon dispersion from given force constants (26 atoms): 2 s on 4 vCPUs (AMD EPYC).", "Together these used 18 vCPU-hours."]}}